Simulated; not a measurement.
{"formula": "YPd", "space_group": "Pnma", "property": "plasma frequency and Fermi velocity", "method": {"name": "r²SCAN", "program": "The DFT code and BoltzTraP2 26.3.1", "known_error": "In our tests on 28 metals, its plasma frequencies missed the measured ones by 13% in the median and were mostly too high, most of all in the magnets Fe and FeSn, at 1.7 and 2.6 times the measured."}, "notes": ["BoltzTraP2 interpolated the bands from 490 irreducible k-points. The sums over the Fermi surface are at 300 K, without spin–orbit coupling. The plasma frequency is Drude's, unscreened. All electrons are taken to have one mean free path λ, which isn't calculated. Correlations that make electrons heavier are left out."], "structure": {"cell": {"a": 7.005, "b": 4.594, "c": 5.533}, "sites": [["Y", "4c", 0.1843, 0.25, 0.1433], ["Pd", "4c", 0.0401, 0.25, 0.652]], "relaxed_in": "r²SCAN", "starting_structure": "a calculated one from the Alexandria database"}, "values": {"plasma_frequency_eV": 3.78, "rms_fermi_velocity_1e5_m_per_s": 4.26, "resistivity_times_mean_free_path_1e-16_ohm_m2": 15.6, "lowest_plasma_frequency_eV": 3.13, "highest_plasma_frequency_eV": 4.29, "resistivity_times_mean_free_path_along_best_axis_1e-16_ohm_m2": 12.4, "resistivity_times_mean_free_path_along_worst_axis_1e-16_ohm_m2": 22.3}, "ground_state": {"method": "r²SCAN", "program": "dft", "energy_above_hull_meV_per_atom": 0, "magnetic_order": "none"}, "notes_on_the_results": {"notes": ["The plasma frequency is 4.29 eV along b, 3.82 along a and 3.13 along c, with a root mean square of 3.78. On their own k-mesh, these sums have 0.67 states per eV and atom at the Fermi level.", "The resistivity times λ is 12.4 × 10⁻¹⁶ Ω m² along b, 15.0 along a and 22.3 along c, with a harmonic mean of 15.6."]}, "run_times": {"this_property": ["r²SCAN single point with band energies (8 atoms, 240 k-points, bands at 84 k-points): 24 s on 4 vCPUs (Intel Xeon).", "r²SCAN single point with band energies, 4 runs (8 atoms, 240 k-points): from 10 s (bands at 200 k-points) to 19 s (bands at 320 k-points) on 16 vCPUs (Intel Xeon), summing to 66 s.", "BoltzTraP2, band interpolation and Boltzmann transport, 3 runs (8 atoms, 4 bands): from 3 s (84 irreducible k-points) to 4 s (490 irreducible k-points) on 4 vCPUs (AMD EPYC), summing to 11 s.", "Together these used 20 vCPU-minutes."]}}